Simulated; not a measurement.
{"defect": "interstitial H", "place": "5.9 Å from the electrode's outer plane at interface 1, in the amorphous Al₂O₃", "stack": "amorphous Al₂O₃ between Mo(110) electrodes", "series": ["Interstitial H, in a stack of amorphous Al₂O₃ between Mo(110) electrodes, by its depth"], "model": "The clean cell has 245 atoms and an area of 112 Å², with sides of 10.3 and 10.9 Å. It repeats the electrode and the oxide with no vacuum, so it's a shorted capacitor with two interfaces, whose outer planes of metal are 18.4 Å apart. The electrode is 5 atomic planes of bcc Mo(110). It has r²SCAN's lattice. The oxide has its exact formula, with no further oxygen for the electrode. So thin a glass lies partly in layers along the electrodes. The learned potential PET-MAD melted the oxide and cooled it over 19 ps to its bulk's density, with springs that kept the electrode whole and the layers from mixing. r²SCAN took the lowest of 3 such stacks, moved oxygen between its faces and its middle to let out a frozen charge, tried 56 local disturbances on it (none of the last round lowered it by over 0.06 eV), and relaxed its atoms and period. It is one model, and a real interface has many structures. A barrier comes from a straight line through the oxide's inner potentials, extended towards the metal, though in a glass they can bend. ", "method": "Plane-wave PAW DFT, with waves that fade out about a cutoff of 510 eV and end at 561, a shifted 2×2×1 k-mesh and 0.2 eV of Gaussian smearing, extrapolated to none. The meta-GGA r²SCAN and the screened hybrid HSE06 each relaxed all the atoms, and the meta-GGA LAK is a single point on r²SCAN's structures. Each functional's last run had a search for lower electronic states, and a free spin unless a note says otherwise. A hybrid gives the oxide the widest gap of these, and is the least suited to the metal. The learned potential PET-MAD relaxed 38 starts at this site. r²SCAN relaxed 3 of the resulting forms, and then the lowest with its ions moved as for a higher and a lower charge. HSE06 began from r²SCAN's lowest, from any near rival of another charge, and with those moves if a level lay near the Fermi level. Before r²SCAN's lowest form was chosen, another learned potential relaxed 64 distortions of the best so far, and r²SCAN relaxed 3 of the new forms that it gave. The lattice is the clean stack's. Every formation energy includes r²SCAN's step to a 4×4×1 mesh, which is +0.00 eV. The oxide's band edges are its bulk's in the same functional, lined up by the potential at its inner atoms. A glass's lie in the tails of its bands. The cell is neutral, so any charge on the defect comes from the electrodes, whose Fermi level sets it. Every value is for this cell's 8.9 × 10¹³ defects per cm², with no correction to a lone defect. Inside the oxide that density favours smaller charges, lowers a positive defect's levels and raises a negative one's. No value has vibrations or temperature.", "known_errors": "Against 10 measured barriers for electrons, in stacks with stoichiometric interfaces, HSE06 was 1.34 eV off on average (42% of their size), mostly too low. That failed our check, as it did no better between like cases than predicting no change. Against 8 measured barriers for electrons, in stacks with oxidised interfaces, HSE06 was 0.80 eV off on average (25% of their size), mostly too low. That failed our check, as it did no better between like cases than predicting no change. A defect's shift of the barrier had the measured sign in 9 of 9 cases in HSE06, as a median over sites, though 7 of those medians were under 0.1 eV. No formation energy or size of a shift was checked. Where this model's barriers differ from a real gate's, a defect inside the oxide can take another charge there, and its energy differs by about its charge times that. In r²SCAN, doubling the cell's area (at one k-point) lowered the formation energies of charged defects inside the oxide by 0.07 to 0.21 eV in HfO₂ (four cases, averaging 3.5% of their mean size) and by 0.4 to 0.5 eV in SiO₂ (three, 23%). It moved two in amorphous Al₂O₃ by −0.1 and +0.7 eV, the second of which had rebuilt the small cell's glass, and two at an interface by up to 0.06 eV. A harder search, from other random starts, agreed within 0.02 eV in 22 of 23 sampled cases, and lowered one O vacancy in a glass by 1.4 eV (23%). Both used only PET-MAD. Further starts from another learned potential lowered 5 of 50 cases by over 0.1 eV, by a median of 0.4 eV (19%) and up to 4.8, and the method says whether this case had those. No search annealed, so a lower form can still be missed, above all in a glass.", "notes": ["Only places within 3 to 4 Å of one void were tried, and in a glass a search from 1 Å away has ended half an eV apart."], "conventions": "A formation energy exchanges atoms with H₂ molecules. Edges and peaks count from the Fermi level, and the near atoms' places from the defect, with z rising through the oxide from interface 1 to 2. The barrier runs from the Fermi level to the oxide's conduction edge, and HSE06's is for its own relaxed stack. The bands' shift fades towards a far electrode because the two are shorted. A peak is one in the density of Kohn–Sham states on the oxide's atoms near the defect, between −5 and +2.8 eV, and isn't a charge transition level. An orbital of both spins that lay wholly on those atoms would count as two states. The defect's charge state counts from the clean site, and is inferred from the count of electrons, the spin and the electrode's gain of Bader electrons, where those agree. Other charge states are given if they were found within 0.7 eV in r²SCAN, or 0.35 in HSE06. The electrode's gain is a tenth to four fifths of the charge, since the oxide's polarisation offsets part of it, and its outer layer can take part.", "formation_energy_eV": {"HSE06": 0.42, "LAK": 0.53, "r²SCAN": 0.53}, "inferred_charge_state": {"HSE06": "+1", "LAK": "+1", "r²SCAN": "+1"}, "other_charge_states_found_eV_higher": {"HSE06": {"−1": 0.23}}, "electron_barrier_of_the_clean_interface_eV": {"HSE06": 1.84, "LAK": 1.63, "r²SCAN": 1.53}, "agreement_of_the_functionals": {"formation_energy": "the same sign in all, with a spread of 0.11 eV, or 22% of its mean size"}, "relaxed_structure": {"HSE06": {"bonds_angstrom": {"H246": {"O83": 0.96}}, "new_bonds_between_host_atoms_angstrom": {"Al116–O178": 1.96}, "broken_bonds_angstrom": {"Al81–O178": 2.67}, "largest_move_of_a_host_atom_angstrom": {"within 5 Å": 0.63, "beyond": 0.19}, "near_atoms_angstrom": {"H246": [0.0, 0.0, 0.0], "O83": [-0.16, 0.8, 0.51], "O93": [0.75, -1.32, 1.47], "Al153": [0.32, 2.23, -0.56], "Al203": [-2.11, 0.94, 1.05], "O115": [-0.31, 1.37, -2.12], "Al129": [0.03, 0.2, 2.57], "O130": [-2.53, 0.55, -0.64], "Al128": [0.57, -2.68, 0.3], "O211": [-1.22, -2.63, 0.17], "O98": [-1.79, -0.63, 2.21], "O217": [1.76, -2.22, -0.93], "O189": [1.98, 1.89, -1.3], "Al200": [2.42, -0.78, 1.84], "O223": [-1.02, 1.72, 2.46], "Al180": [1.32, 1.12, -2.8], "O94": [3.26, -0.03, 0.54]}}, "r²SCAN": {"bonds_angstrom": {"H246": {"O83": 0.97}}, "new_bonds_between_host_atoms_angstrom": {"Al116–O178": 1.95}, "broken_bonds_angstrom": {"Al81–O178": 2.67}, "largest_move_of_a_host_atom_angstrom": {"within 5 Å": 0.62, "beyond": 0.19}}}, "other_minima_without_the_electronic_search": {"HSE06": [{"eV_higher": 0.23, "bonded_to": "two Al"}, {"eV_higher": 0.45, "bonded_to": "two Al"}], "r²SCAN": [{"eV_higher": 0.07, "bonded_to": "two Al"}, {"eV_higher": 0.11, "bonded_to": "one O"}, {"eV_higher": 0.19, "bonded_to": "one O"}]}, "electrons": {"HSE06": {"oxide_edges_nearest_the_defect_in_the_clean_stack_eV": {"valence": -3.62, "conduction": 1.81}, "those_edges_as_the_layer_of_defects_shifts_them_eV": {"valence": -4.01, "conduction": 1.43}, "peaks_that_it_adds_in_that_gap": "none found", "bader_electrons_gained_by_the_electrode": 0.3, "bader_charges": {"H246": 0.6, "O83": -1.49}, "their_changes_from_the_clean_stack": {"O83": 0.21}, "spin_on_the_near_atoms_muB": 0.0, "shift_of_the_oxide's_bands_eV_by_distance_from_that_interface": {"4 Å": -0.24, "8 Å": -0.54, "10 Å": -0.5, "13 Å": -0.33, "15 Å": -0.13}}, "LAK": {"oxide_edges_nearest_the_defect_in_the_clean_stack_eV": {"valence": -2.9, "conduction": 1.58}, "those_edges_as_the_layer_of_defects_shifts_them_eV": {"valence": -3.24, "conduction": 1.24}, "peaks_that_it_adds_in_that_gap": "none found", "bader_electrons_gained_by_the_electrode": 0.3, "bader_charges": {"H246": 0.59, "O83": -1.49}, "their_changes_from_the_clean_stack": {"O83": 0.23}, "spin_on_the_near_atoms_muB": 0.0, "shift_of_the_oxide's_bands_eV_by_distance_from_that_interface": {"4 Å": -0.24, "8 Å": -0.5, "11 Å": -0.49, "13 Å": -0.3, "15 Å": -0.13}}, "r²SCAN": {"oxide_edges_nearest_the_defect_in_the_clean_stack_eV": {"valence": -2.88, "conduction": 1.49}, "those_edges_as_the_layer_of_defects_shifts_them_eV": {"valence": -3.21, "conduction": 1.16}, "peaks_that_it_adds_in_that_gap": "none found", "bader_electrons_gained_by_the_electrode": 0.31, "bader_charges": {"H246": 0.59, "O83": -1.49}, "their_changes_from_the_clean_stack": {"O83": 0.22}, "spin_on_the_near_atoms_muB": 0.0, "shift_of_the_oxide's_bands_eV_by_distance_from_that_interface": {"4 Å": -0.23, "8 Å": -0.49, "11 Å": -0.47, "13 Å": -0.29, "15 Å": -0.13}}}, "run_times": ["search of the defect's forms with the learned potential PET-MAD (246 atoms): 354 s on 16 vCPUs (Intel Xeon).", "relaxation with r²SCAN, 9 runs (245 to 246 atoms): 64 to 1,171 s each on 16 vCPUs (AMD EPYC, AMD EPYC 9755, Intel Xeon 6975P-C).", "single point with r²SCAN, 6 runs (245 to 246 atoms): 315 to 3,036 s each on 16 vCPUs (AMD EPYC, Intel Xeon, Intel Xeon 6975P-C).", "relaxations with a learned potential, and not DFT (246 atoms): 13 s on one shared H100.", "single point with HSE06, 2 runs (245 atoms): 130 to 140 s each on one H200.", "relaxation with HSE06 (245 atoms): 34 s on one H200.", "relaxation with HSE06, 3 runs (246 atoms): 1,581 to 2,116 s each on 32 vCPUs (AMD EPYC 9755, Intel Xeon).", "run in the DFT code that needed a larger machine, 2 runs (246 atoms): 3,885 to 7,079 s each on 32 vCPUs (AMD EPYC 9755, Intel Xeon).", "single point with HSE06 (246 atoms): 166 s on one H100.", "single point with HSE06 (246 atoms): 4,156 s on 60 vCPUs (AMD EPYC).", "single point with LAK, 4 runs (245 to 246 atoms): 856 to 2,541 s each on 16 vCPUs (AMD EPYC, AMD EPYC 9755, Intel Xeon 6975P-C)."]}